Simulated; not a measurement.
{"formula": "Y2TaNbSi2", "space_group": "P-4m2", "property": "magnetic moments under pressure", "method": {"name": "r²SCAN, from cells of slightly less and more volume with the shape and atoms relaxed, at 0 K", "program": "dft", "known_error": "In our tests of r²SCAN on three strongly magnetic metals, the net moment's fall with pressure was within 12% of the measured one in two of them, but three times too small in YFe₂, and in 29 crystals whose d ln m/d ln V was 1 or more, another meta-GGA found no magnetic order in half, and typically differed by a factor of two in the rest."}, "notes": ["The values leave out spin–orbit coupling.", "The remaining notes are on the crystal's structure and ground state.", "r²SCAN can give a metal moments that are too large, or that the real one lacks, and can choose the wrong order."], "values": {"log_moment_slope_with_log_volume": 0.45, "hydrostatic_bulk_modulus_GPa": 110}, "structure": {"cell": {"a": 3.992, "c": 7.827}, "sites": [["Y", "2g", 0, 0.5, 0.353], ["Ta", "1a", 0, 0, 0], ["Nb", "1b", 0.5, 0.5, 0], ["Si", "2g", 0, 0.5, 0.7647]], "relaxed_in": "r²SCAN", "starting_structure": "a calculated one from the Open Quantum Materials Database"}, "ground_state": {"method": "r²SCAN", "program": "dft", "energy_above_hull_meV_per_atom": 0, "magnetic_order": "ferromagnetic"}, "notes_on_the_results": {"notes": ["With 2% less and more volume (steps of 0.02 in ln V), and the shape and atoms relaxed, in the same magnetic order, the pressure changes by +2.29 and −2.09 GPa, which is a bulk modulus of 110 GPa. Each 1% of volume changes a by 0.29% and c by 0.41%.", "The integral of the spin density's size, which is 0.24 μB per atom, changes by −1.10% when squeezed and by +0.69% when stretched, so d ln m/d ln V is 0.45. The net moment changes by −0.015 and +0.009 μB per formula unit."]}, "run_times": {"this_property": ["r²SCAN relaxation in a fixed cell, 5 runs (6 atoms, 810 k-points, spin-polarised): from 12 s (1 step) to 26 s (4 steps) on 16 vCPUs (AMD EPYC), summing to 96 s."]}}